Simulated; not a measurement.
{"formula": "Mg2InSn2", "space_group": "Cmmm", "property": "plasma frequency and Fermi velocity", "method": {"name": "r²SCAN", "program": "The DFT code and BoltzTraP2 26.3.1", "known_error": "In our tests on 28 metals, its plasma frequencies missed the measured ones by 13% in the median and were mostly too high, most of all in the magnets Fe and FeSn, at 1.7 and 2.6 times the measured."}, "notes": ["BoltzTraP2 interpolated the bands from 1782 irreducible k-points. The sums over the Fermi surface are at 300 K, without spin–orbit coupling. The plasma frequency is Drude's, unscreened. All electrons are taken to have one mean free path λ, which isn't calculated. Correlations that make electrons heavier are left out.", "The remaining notes are on the crystal's structure and ground state.", "r²SCAN puts grey tin, the reference for Sn, about 0.1 eV per atom too far below white tin, the metal (against the real difference in Mehl et al., arXiv:2010.07168). So a metal's formation energy can be about 0.1 eV too high for each Sn atom, as our fit to measured intermetallics also finds, with a wide scatter. That changes its energy above the hull only where elemental Sn is a competing phase."], "structure": {"cell": {"a": 4.453, "b": 13.355, "c": 4.315}, "sites": [["Mg", "4i", 0, 0.3382, 0], ["In", "2c", 0.5, 0, 0.5], ["Sn", "4j", 0, 0.1617, 0.5]], "relaxed_in": "r²SCAN", "starting_structure": "a calculated one from the Alexandria database"}, "values": {"plasma_frequency_eV": 7.8, "rms_fermi_velocity_1e5_m_per_s": 12.2, "resistivity_times_mean_free_path_1e-16_ohm_m2": 10.5, "lowest_plasma_frequency_eV": 7.21, "highest_plasma_frequency_eV": 8.58, "resistivity_times_mean_free_path_along_best_axis_1e-16_ohm_m2": 8.96, "resistivity_times_mean_free_path_along_worst_axis_1e-16_ohm_m2": 11.8}, "ground_state": {"method": "r²SCAN", "program": "dft", "energy_above_hull_meV_per_atom": 121, "magnetic_order": "none"}, "notes_on_the_results": {"notes": ["The plasma frequency is 8.58 eV along a, 7.53 along b and 7.21 along c, with a root mean square of 7.80. On their own k-mesh, these sums have 0.40 states per eV and atom at the Fermi level.", "The resistivity times λ is 8.96 × 10⁻¹⁶ Ω m² along a, 11.3 along c and 11.8 along b, with a harmonic mean of 10.5.", "The remaining notes are on the crystal's structure and ground state.", "Another structure of this formula, one from Alexandria in space group P4/mbm, lies 33 meV per atom below the crystal."]}, "run_times": {"this_property": ["r²SCAN single point with band energies, 2 runs (5 atoms, 324 k-points): 14 s (bands at 116 k-points) and 16 s (bands at 273 k-points) on 4 vCPUs (Intel Xeon).", "r²SCAN single point with band energies, 5 runs (5 atoms, 324 k-points): from 6 s (bands at 320 k-points) to 12 s (bands at 1,782 k-points) on 16 vCPUs, summing to 46 s.", "BoltzTraP2, band interpolation and Boltzmann transport, 4 runs (5 atoms, 5 bands): from 8 s (116 irreducible k-points) to 18 s (1,782 irreducible k-points) on 4 vCPUs (AMD EPYC), summing to 44 s.", "Together these used 17 vCPU-minutes."]}}